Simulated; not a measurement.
{"film": "amorphous TiSi₂O₆", "gas": "NH₃", "method": "Plane-wave PAW DFT in VASP 6.6.1, at Γ, in fixed periodic cells with one neutral molecule or atom of the gas. The learned potential PET-MAD-S 1.6, with D3, proposed the sites and paths, and chose the optimiser's steps. Any structure here was then relaxed on r²SCAN+rVV10's own forces, with a cutoff of 400 eV and VASP's standard PAW datasets for most non-metals. Those settings also gave the vibrations, and leave multiple bonds such as N₂'s about 1% too long. Energies are single points at those structures, with more accurate datasets and a cutoff of 600 eV, in r²SCAN+rVV10, rev-vdW-DF2, PBE0-D3(BJ) and r²SCAN. The last lacks long-range dispersion, and any of them may prefer another site or path than the first's. Spin is assumed to be absent. Energies have no zero-point or thermal term, unless they say so.", "cells": "The film is modelled by 5 periodic cells, with no surface, which were chosen from 8 for a low energy and a wide gap. They were quenched from the melt, with springs to keep hot anions from pairing: 3 by the learned potential NEP89, under 1 GPa, at a median of about 10 K/ps and 2 by the learned potential PET-MAD-S 1.6 at a median of about 300 K/ps. The learned potential PET-MAD-S 1.6 then annealed each briefly and kept whichever of 210 or more local disturbances lowered it, and r²SCAN+rVV10 relaxed it to zero stress. This case tried 5 of them, with their atoms relaxed again in VASP.", "check_against_measurements": "This case has no verdict of its own. r²SCAN+rVV10's medians, with zero-point energy, were compared with measurements by marks that were set beforehand. Plain, melt-quenched amorphous SiO₂ passes, against silica glass. For He, Ne, H₂, O₂, Ar and N₂ the barriers to diffusion are off by 0.11 eV (14%) on average, and the permeabilities, at 200 to 1,000 °C, by a factor of 5. With Kr too, the permeabilities' activation energies are off by 0.16 eV (19%). Ar's barriers are too high, and O₂'s and N₂'s too low. SiO₂ of ordinary density that was built by bond switching is too open: its permeabilities are about 30 times too high, and their activation energies just miss their mark of 25%. A looser set of four barriers to diffusion, whose real films may differ from these cells, is off by 44%, and misses its mark of 35%. He's in amorphous ZrSiO₄ is within 1%, and water's is too low by under 10% in SiO₂ and by about a quarter in porous SiCOH, but H₂'s in hydrogenated carbon is six times too high. Against membranes that probably have pores or defects, with no mark, the activation energies of He and H₂ in SiC:H are six to eight times too high, and in the most methylated SiCOH, He's is about 20% too high and CO₂'s a third of the measured one. So a deposited film may pass a gas far more easily than these cells do.", "known_errors": "These are of the barrier to permeation in r²SCAN+rVV10, with percentages of the values' mean size. A case's cells scatter by 0.42 eV (37%) on average, as a standard deviation, so a median of five is itself rough. In cells of 22 films, nearly all of light elements, eight k-points or single points in a second code (our DFT code) each moved it by under 0.01 eV (under 1%) on average. Relaxing at the final settings moved it by 0.02 eV (1%), mostly through one cell that fell by a fifth. In the learned potential, eight copies of the cell with one molecule lowered it by 0.04 eV (3%) on average, and by up to 0.12 eV, in the 20 that converged. A harder search from another seed gave the same value, to 0.03 eV, in 24 of 28 cells, a lower one in two, a higher one in one, and no path in one. ", "film_alone": {"atoms_in_a_cell": {"O": 72, "Si": 24, "Ti": 12}, "density_g_per_cm3": 2.49, "median_gap_at_Γ_eV": {"r²SCAN+rVV10": 3.71, "rev-vdW-DF2": 3.31, "PBE0-D3(BJ)": 5.78, "r²SCAN": 3.71}}, "definitions": "A cell's path is the lowest that was found on which the gas can go on without end, in any one direction, through the periodic film. A window is a narrow place between two voids, and a top is a maximum of the energy along a path. The barrier to permeation is the highest top's energy minus the free gas's, and is negative where the whole path lies below that. The barrier to diffusion is that top's energy minus the cell's lowest site's, for a gas that has come to equilibrium among the sites. The gas has to stay whole, with no new covalent bond, though it may bind to a metal's ion, and H₂O, NH₃, HF and H₂ to any cation. Nothing here includes pinholes, cracks, grain boundaries, pores wider than a cell or transport after a reaction, any of which can carry far more in a real film. The potential searched the windows, dropping any hop in which the gas reacts, and it alone shows that a path joins up. DFT converged those of its tops that could be the highest, and their rivals, and then relaxed to both sides of the highest. A ring is a loop of the film's bonds at that top. The gas is followed in straight lines from the top to the minima on both sides, and may cross the smallest ring well before or after the top, which counts only if that ring is still whole. A larger ring is also named if one was found around the gas at the top. A top's lowest vibration is taken for the one along the path, and is left out. The gas's vibrations are harmonic, with the film held. One whose force constant is negative or under 0.05 eV/Å² is listed as soft, and is raised to that wherever it's used. The film's strain energy is that of its atoms as they stand, with the gas taken away, minus the relaxed film's. Two of the film's atoms count as bonded up to 0.33 Å beyond their covalent radii's sum, but not a metal to a metal, Si or Ge, nor two cations that only share an edge. A bond is listed as broken or made only if their distance also changes by more than 0.5 Å.", "cells_with_a_value": 5, "doubts": ["Some of these results are doubtful; see the notes after them."], "median_barrier_to_permeation_eV": {"r²SCAN+rVV10": 0.31, "rev-vdW-DF2": 0.48, "PBE0-D3(BJ)": 0.35, "r²SCAN": 0.56}, "methods_with_dispersion_agree_on_that": {"on_the_sign": true, "spread_eV": 0.17, "as_a_percent_of_r²SCAN+rVV10's": 55}, "median_barrier_to_diffusion_eV": {"r²SCAN+rVV10": 1.41, "rev-vdW-DF2": 1.47, "PBE0-D3(BJ)": 1.36, "r²SCAN": 1.39}, "r²SCAN+rVV10's_medians_with_the_gas's_zero-point_energy_eV": {"permeation": 0.44, "diffusion": 1.41}, "rough_permeability": {"about": "By transition-state theory at each cell's highest top alone: (kT/h) × (q_top/q_gas) × exp(−E/kT) × L²/(3V) ÷ RT. E is the barrier to permeation with no zero-point energy, L the path's repeat and V the cell's volume. q_top is the partition function of the gas's vibrations there, less the lowest, and q_gas the free ideal gas's in a unit volume, both from the bottoms of their wells. Every method takes r²SCAN+rVV10's vibrations. For a dilute gas, the flux through a film is this times the difference in pressure, divided by the thickness. It leaves out other paths and tops, tunnelling, the film's own motion and any change in the film on heating. It's therefore uncertain by a power of ten at best, and by many where the barrier is high, the film is cold or the cells differ. At 25 °C the median cell's lowest site would be half full at about 1e-7 Pa, above which the gas isn't dilute and this may not hold.", "median_log10_of_mol_per_m_s_Pa": {"25 °C": {"r²SCAN+rVV10": -22.9, "rev-vdW-DF2": -25.1, "PBE0-D3(BJ)": -23.3, "r²SCAN": -27.3}, "200 °C": {"r²SCAN+rVV10": -20.4, "rev-vdW-DF2": -21.5, "PBE0-D3(BJ)": -20.6, "r²SCAN": -23.1}, "400 °C": {"r²SCAN+rVV10": -19.1, "rev-vdW-DF2": -19.6, "PBE0-D3(BJ)": -19.1, "r²SCAN": -20.9}, "900 °C": {"r²SCAN+rVV10": -17.5, "rev-vdW-DF2": -17.9, "PBE0-D3(BJ)": -17.6, "r²SCAN": -18.6}}, "r²SCAN+rVV10's_in_each_cell": {"25 °C": [-22.9, -17.4, -22.4, -23.1, -28.4], "200 °C": [-20.4, -16.6, -19.8, -20.5, -23.7], "400 °C": [-19.1, -16.2, -18.4, -19.1, -21.2], "900 °C": [-17.6, -15.6, -16.9, -17.5, -18.5]}}, "by_cell": {"cell 1": {"search": "The potential tried 73 windows and relaxed 97 hops among 78 sites, in 66,727 force calls. The path repeats after 11.8 Å. DFT was run at 2 of its 5 tops, and at 0 of rival paths.", "highest_top": {"energy_above_the_free_gas_eV": {"r²SCAN+rVV10": 0.29, "rev-vdW-DF2": 0.35, "PBE0-D3(BJ)": 0.36, "r²SCAN": 0.55}, "r²SCAN+rVV10": {"it_is": "a converged saddle", "zero-point_energy_above_the_free_gas's_eV": 0.15, "gas's_wavenumbers_per_cm": [250, 390, 420, 610, 760, 1220, 1620, 1650, 3400, 3500, 3560], "gas's_bonds_Å": [1.017, 1.019, 1.022], "nearest_contacts_Å": "H···O 1.76, N···Ti 2.21, H···O 2.34, H···O 2.36, H···O 2.42, H···O 2.47", "gas's_Bader_charge": 0.09, "from_its_centre_to_the_untouched_film's_nearest_atom_Å": 1.66, "film's_largest_move_Å": "O 0.87", "film's_strain_energy_eV": 1.41, "film's_bonds_changed": "none", "gas's_atoms_from_its_centre_Å": "N -0.06 0.01 0.00; H 0.14 -0.97 0.16; H 0.31 0.27 -0.91; H 0.44 0.55 0.70", "film's_atoms_within_4_Å_of_that_centre": "Ti -2.26 0.22 0.15; O -1.98 -1.37 -0.76; O -1.69 1.77 0.97; O 0.69 1.67 2.04; O 0.41 -2.10 -1.89; Si -1.23 -1.98 -2.03; O 2.19 -2.26 0.08; Si -0.54 2.68 1.59; Si 1.99 -1.96 -1.49; O 2.65 -0.10 1.72; O 2.64 -0.49 -1.69; O 1.01 -1.97 2.30; Si 2.42 -1.71 1.58; Si 2.22 1.31 2.43; O -3.22 1.07 -1.15; O -3.44 -0.42 1.40; O 0.04 3.76 0.53; O -1.51 -1.07 -3.34"}}, "barrier_to_diffusion_eV": {"r²SCAN+rVV10": 1.37, "rev-vdW-DF2": 1.36, "PBE0-D3(BJ)": 1.26, "r²SCAN": 1.33}, "the_step_across_that_top_in_r²SCAN+rVV10": {"gas's_move_Å": 4.5, "film's_largest_move_Å": 0.6, "smallest_ring_found_that_the_gas_passes_through": "TiSi₅O₆", "top_above_the_minima_on_its_two_sides,_at_the_relaxations'_settings_eV": [0.95, 1.43]}}, "cell 2": {"search": "The potential tried 71 windows and relaxed 75 hops among 60 sites, in 56,114 force calls. The path repeats after 12.0 Å. DFT was run at 2 of its 11 tops, and at 1 of rival paths.", "highest_top": {"energy_above_the_free_gas_eV": {"r²SCAN+rVV10": 0.03, "rev-vdW-DF2": 0.17, "PBE0-D3(BJ)": 0.15, "r²SCAN": 0.3}, "r²SCAN+rVV10": {"it_is": "a converged saddle", "zero-point_energy_above_the_free_gas's_eV": 0.1, "gas's_wavenumbers_per_cm": [160, 240, 250, 420, 540, 1210, 1610, 1650, 3440, 3530, 3550], "gas's_bonds_Å": [1.019, 1.02, 1.021], "nearest_contacts_Å": "H···O 2.20, H···O 2.36, H···O 2.46, H···O 2.47, H···O 2.49, H···O 2.52", "gas's_Bader_charge": 0.06, "from_its_centre_to_the_untouched_film's_nearest_atom_Å": 1.95, "film's_largest_move_Å": "O 0.79", "film's_strain_energy_eV": 0.8, "film's_bonds_changed": "none", "gas's_atoms_from_its_centre_Å": "N -0.03 0.05 0.04; H -0.16 0.13 -0.97; H 0.98 0.03 0.17; H -0.35 -0.88 0.30", "film's_atoms_within_4_Å_of_that_centre": "O -2.01 0.61 1.75; O 1.46 2.03 -1.16; O 1.01 2.21 1.47; Ti -0.61 1.72 2.22; O -2.45 -0.05 -1.50; O 0.77 -2.62 -1.05; Ti -2.84 0.71 0.15; O -0.04 -2.76 1.40; O 0.31 -1.01 -3.14; Si 1.88 2.77 0.24; O 2.89 -1.31 1.13; O 1.06 -1.30 3.13; Si 0.16 -3.61 0.07; Si 0.98 -2.40 -2.62; O -3.05 2.51 -0.13; Si 2.64 -1.15 2.74; O -1.45 3.23 1.82"}}, "barrier_to_diffusion_eV": {"r²SCAN+rVV10": 1.29, "rev-vdW-DF2": 1.35, "PBE0-D3(BJ)": 1.24, "r²SCAN": 1.3}, "the_step_across_that_top_in_r²SCAN+rVV10": {"gas's_move_Å": 2.2, "film's_largest_move_Å": 0.8, "smallest_ring_found_that_the_gas_passes_through": "Ti₅Si₇O₁₂", "top_above_the_minima_on_its_two_sides,_at_the_relaxations'_settings_eV": [0.58, 1.05]}}, "cell 3": {"search": "The potential tried 70 windows and relaxed 112 hops among 87 sites, in 74,111 force calls. The path repeats after 16.3 Å. DFT was run at 7 of its 17 tops, and at 9 of rival paths.", "highest_top": {"energy_above_the_free_gas_eV": {"r²SCAN+rVV10": 0.32, "rev-vdW-DF2": 0.48, "PBE0-D3(BJ)": 0.35, "r²SCAN": 0.6}, "r²SCAN+rVV10": {"it_is": "a converged saddle", "zero-point_energy_above_the_free_gas's_eV": 0.12, "gas's_wavenumbers_per_cm": [240, 290, 360, 410, 530, 1070, 1610, 1670, 3480, 3590, 3630], "gas's_bonds_Å": [1.009, 1.015, 1.017], "nearest_contacts_Å": "H···O 1.79, H···O 1.96, H···O 2.37, H···O 2.44, H···O 2.57, H···Si 2.65", "gas's_Bader_charge": 0.03, "from_its_centre_to_the_untouched_film's_nearest_atom_Å": 2.25, "film's_largest_move_Å": "Ti 0.71", "film's_strain_energy_eV": 0.54, "film's_bonds_changed": {"broken": {"Ti–O": 1}, "made": {"Ti–O": 1}}, "gas's_atoms_from_its_centre_Å": "N -0.01 -0.06 0.02; H 0.33 -0.10 -0.93; H -0.85 0.52 0.04; H 0.70 0.39 0.58", "film's_atoms_within_4_Å_of_that_centre": "O -1.79 -1.06 -1.46; O 2.15 1.26 1.16; O -1.06 -2.48 0.87; O 1.04 -1.29 2.31; Si -0.57 -1.73 2.23; O -2.42 1.27 0.94; O 2.74 -0.95 -0.57; Si -1.59 -2.43 -0.64; O 0.20 3.06 0.53; O -1.65 -0.61 2.66; Si 1.63 2.79 1.21; O -1.73 2.88 -1.13; Ti 3.51 0.29 0.49; Si -1.99 -0.63 -3.00; Si -0.28 3.57 -0.92; O -0.52 -0.45 -3.63; Si -2.86 2.49 -0.02; O 0.72 3.10 -2.08; Si 2.79 -2.49 -1.09; O 1.95 -3.41 -0.05; O -0.79 -3.56 -1.51; Ti -2.93 0.69 2.62"}}, "barrier_to_diffusion_eV": {"r²SCAN+rVV10": 1.7, "rev-vdW-DF2": 1.7, "PBE0-D3(BJ)": 1.69, "r²SCAN": 1.72}, "the_step_across_that_top_in_r²SCAN+rVV10": {"gas's_move_Å": 2.2, "film's_largest_move_Å": 0.7, "smallest_ring_found_that_the_gas_passes_through": "Ti₃Si₆O₉", "top_above_the_minima_on_its_two_sides,_at_the_relaxations'_settings_eV": [0.66, 0.85]}}, "cell 4": {"search": "The potential tried 74 windows and relaxed 103 hops among 72 sites, in 70,911 force calls. The path repeats after 11.8 Å. DFT was run at 1 of its 11 tops, and at 5 of rival paths.", "highest_top": {"energy_above_the_free_gas_eV": {"r²SCAN+rVV10": 0.31, "rev-vdW-DF2": 0.49, "PBE0-D3(BJ)": 0.32, "r²SCAN": 0.56}, "r²SCAN+rVV10": {"it_is": "a converged saddle", "zero-point_energy_above_the_free_gas's_eV": 0.15, "gas's_wavenumbers_per_cm": [160, 380, 460, 610, 660, 1230, 1610, 1660, 3460, 3560, 3610], "gas's_bonds_Å": [1.012, 1.017, 1.02], "nearest_contacts_Å": "H···O 2.00, H···O 2.16, N···Ti 2.17, H···O 2.24, H···O 2.31, H···O 2.43", "gas's_Bader_charge": 0.12, "from_its_centre_to_the_untouched_film's_nearest_atom_Å": 1.84, "film's_largest_move_Å": "O 0.68", "film's_strain_energy_eV": 1.13, "film's_bonds_changed": "none", "gas's_atoms_from_its_centre_Å": "N 0.04 -0.02 -0.05; H -0.44 0.82 -0.35; H -0.65 -0.71 0.22; H 0.55 0.22 0.80", "film's_atoms_within_4_Å_of_that_centre": "Ti 1.29 -0.87 -1.60; O -0.13 -2.10 -1.36; O 2.53 0.08 -0.62; O -2.15 -0.45 1.51; O 1.07 2.44 0.43; O -0.31 1.11 2.67; O 0.54 0.16 -2.90; O -2.65 -1.59 -0.86; Ti 2.73 1.80 -0.04; Si -1.53 0.09 2.91; Si -1.61 -2.15 -1.95; Ti 0.19 2.71 1.94; Si -3.28 -0.90 0.44; O 2.99 1.03 1.86; O -1.69 -1.24 -3.31; O 2.12 -2.38 -2.34; Si -0.71 -0.09 -3.92; O -1.39 3.44 1.47"}}, "barrier_to_diffusion_eV": {"r²SCAN+rVV10": 1.41, "rev-vdW-DF2": 1.47, "PBE0-D3(BJ)": 1.36, "r²SCAN": 1.39}, "the_step_across_that_top_in_r²SCAN+rVV10": {"gas's_move_Å": 4.2, "film's_largest_move_Å": 0.4, "smallest_ring_found_that_the_gas_passes_through": "Ti₃Si₃O₆", "top_above_the_minima_on_its_two_sides,_at_the_relaxations'_settings_eV": [1.02, 0.67]}}, "cell 5": {"search": "The potential tried 70 windows and relaxed 92 hops among 69 sites, in 65,755 force calls. The path repeats after 11.8 Å. DFT was run at 2 of its 9 tops, and at 14 of rival paths.", "highest_top": {"energy_above_the_free_gas_eV": {"r²SCAN+rVV10": 0.66, "rev-vdW-DF2": 0.89, "PBE0-D3(BJ)": 0.73, "r²SCAN": 0.93}, "r²SCAN+rVV10": {"it_is": "a converged saddle", "zero-point_energy_above_the_free_gas's_eV": 0.12, "gas's_wavenumbers_per_cm": [180, 290, 330, 340, 550, 1120, 1630, 1640, 3480, 3620, 3680], "gas's_bonds_Å": [1.008, 1.011, 1.02], "nearest_contacts_Å": "H···O 1.98, H···O 2.02, H···O 2.19, H···O 2.37, H···O 2.43, H···O 2.54", "gas's_Bader_charge": 0.03, "from_its_centre_to_the_untouched_film's_nearest_atom_Å": 1.71, "film's_largest_move_Å": "O 1.14", "film's_strain_energy_eV": 0.64, "film's_bonds_changed": "none", "gas's_atoms_from_its_centre_Å": "N 0.06 0.03 0.00; H -0.13 -0.46 -0.86; H 0.01 -0.64 0.75; H -0.72 0.68 0.12", "film's_atoms_within_4_Å_of_that_centre": "O 0.30 1.13 -2.32; O 1.49 2.25 -0.13; O -0.45 -2.37 -1.24; Si 1.69 1.54 -1.57; O 1.06 0.99 2.39; O -0.59 -1.01 2.65; O -2.50 -0.56 -1.40; Si 1.69 2.15 1.47; Si -2.06 -2.13 -1.10; O 0.47 -2.93 1.15; O 2.78 0.34 -1.57; Si -0.12 0.38 3.31; Si 0.55 -3.33 -0.40; Si -0.22 -2.60 2.56; O -2.65 -2.74 0.24; O 2.08 -3.14 -0.85; O -1.37 1.39 3.42; Si -0.01 0.85 -3.88"}}, "barrier_to_diffusion_eV": {"r²SCAN+rVV10": 2.33, "rev-vdW-DF2": 2.33, "PBE0-D3(BJ)": 2.44, "r²SCAN": 2.38}, "the_step_across_that_top_in_r²SCAN+rVV10": {"gas's_move_Å": 4.1, "film's_largest_move_Å": 1.2, "smallest_ring_found_that_the_gas_passes_through": "TiSi₇O₈", "top_above_the_minima_on_its_two_sides,_at_the_relaxations'_settings_eV": [0.65, 1.64]}}}, "notes_on_the_results": {"doubts": ["In cell 1, r²SCAN+rVV10 confirmed no saddle at 1 of the path's tops, and slid well aside and below the proposal there, so the value may be too low.", "The search in cell 1 stopped at its limit, so a lower path is more likely to have been missed there.", "The search in cell 2 stopped at its limit, so a lower path is more likely to have been missed there.", "At cell 3's highest top, the film has settled 0.09 eV below its first form, even with the gas taken out, so that energy counts from the settled film.", "The search in cell 3 stopped at its limit, so a lower path is more likely to have been missed there.", "At cell 3's lowest site, the film has settled 0.09 eV below its first form, even with the gas taken out, so that energy counts from the settled film.", "In cell 5, r²SCAN+rVV10 failed at 4 of the proposed tops, which the path then had to avoid, so it may be too high.", "The search in cell 5 stopped at its limit, so a lower path is more likely to have been missed there."]}, "run_times": ["r²SCAN+rVV10 relaxation and vibrations of the free gas, in VASP (4 atoms): 650 s on 16 vCPUs (Intel Xeon).", "single points in r²SCAN+rVV10, then rev-vdW-DF2, then r²SCAN, then PBE0-D3(BJ), in VASP, 18 runs (4 to 112 atoms): 165 to 4,213 s each on 16 vCPUs (AMD EPYC, Intel Xeon).", "r²SCAN+rVV10 relaxation of the film alone, in VASP, 15 runs (108 atoms): 319 to 1,774 s each on 16 vCPUs (AMD EPYC, Intel Xeon).", "the search for sites and paths with the learned potential PET-MAD-S 1.6, 5 runs (112 atoms): 7,497 to 11,588 s each on 16 vCPUs (AMD EPYC, Intel Xeon).", "r²SCAN+rVV10 relaxation of the gas at a site, in VASP, 15 runs (112 atoms): 289 to 1,211 s each on 16 vCPUs (AMD EPYC, Intel Xeon).", "r²SCAN+rVV10 search for the saddle at a top, in VASP, 43 runs (112 atoms): 568 to 7,011 s each on 16 vCPUs (AMD EPYC, Intel Xeon).", "r²SCAN+rVV10 relaxations from both sides of the highest top, in VASP, 5 runs (112 atoms): 2,108 to 3,943 s each on 16 vCPUs (AMD EPYC, Intel Xeon).", "single points in r²SCAN+rVV10, in VASP, 10 runs (108 atoms): 408 to 1,200 s each on 16 vCPUs (AMD EPYC, Intel Xeon).", "r²SCAN+rVV10 vibrations of the gas in the held film, in VASP, 10 runs (112 atoms): 1,517 to 2,565 s each on 16 vCPUs (AMD EPYC, Intel Xeon)."]}